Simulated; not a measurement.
{"material": "amorphous Si₅₄C₄₆ at 2.253 g/cm³", "nominal_atomic_percent": {"C": 46.0, "Si": 54.0}, "how_its_cells_were_made": "Learned potentials (NEPs) cooled 6 melts of about 100 atoms (starting temperature 3300 to 3800 K) at 29 to 470 K/ps, at the stated density. Of several coolings of each, the amorphous one of lowest energy was annealed by the learned potential PET-MAD. The amorphous ones were 6 from the NEP fitted to PBEsol. VASP, in r²SCAN+rVV10 without spin, then relaxed each glass's atoms at 0 K. Springs hindered gas molecules from forming while it was hot. The density is an input. So fast a quench leaves far more dangling bonds than a real film has, and the composition may really crystallise or unmix.", "remarks": ["Some of these results are doubtful; see the notes after them."], "cell": "Number 4 of 4. One cell's values scatter about the glass's.", "atoms_in_the_cell": {"C": 46, "Si": 54}, "structure": {"method": "A learned potential's quench, last relaxed in r²SCAN+rVV10 by our DFT code.", "cubic_cell_side_angstrom": 11.51, "positions_angstrom": {"C": [[0.9, 4.02, 3.34], [3.17, 11.38, 6.24], [5.36, 11.11, 4.3], [3.87, 8.8, 5.89], [1.0, 9.12, 6.5], [9.35, 4.61, 5.22], [9.67, 8.28, 7.11], [4.07, 8.8, 0.14], [6.36, 3.22, 4.11], [3.68, 10.91, 9.34], [4.61, 7.56, 8.8], [6.04, 11.24, 7.31], [1.41, 1.5, 10.07], [3.64, 4.39, 8.9], [11.1, 2.01, 7.61], [0.81, 1.32, 1.67], [4.91, 5.93, 11.45], [3.65, 4.71, 4.18], [11.11, 10.74, 8.55], [0.61, 4.41, 9.56], [9.0, 3.47, 9.12], [4.7, 7.99, 3.06], [10.58, 3.2, 0.4], [6.28, 10.32, 9.96], [2.98, 3.23, 0.26], [1.34, 10.03, 10.86], [6.4, 4.76, 7.5], [8.61, 0.41, 8.77], [6.08, 2.03, 8.92], [9.31, 5.16, 6.47], [2.24, 3.11, 6.2], [3.41, 0.28, 0.69], [10.06, 11.37, 5.87], [1.79, 9.16, 7.88], [1.64, 10.08, 3.61], [3.66, 2.18, 3.17], [4.22, 5.38, 5.42], [1.15, 8.05, 1.32], [8.13, 5.29, 11.3], [9.99, 2.35, 3.77], [4.99, 2.29, 6.1], [2.91, 5.96, 1.63], [2.11, 6.41, 7.29], [8.07, 2.34, 6.47], [2.03, 6.87, 10.35], [2.0, 7.09, 4.27]], "Si": [[2.54, 10.91, 7.92], [3.97, 7.33, 4.69], [10.94, 3.88, 4.53], [0.1, 9.55, 0.76], [2.51, 3.25, 4.23], [6.35, 6.63, 8.39], [3.09, 4.85, 7.03], [10.05, 8.76, 10.65], [7.85, 1.93, 9.6], [4.81, 9.25, 9.93], [5.34, 0.18, 9.09], [9.51, 6.38, 11.15], [7.34, 10.46, 8.48], [5.13, 1.47, 4.25], [8.15, 4.04, 7.5], [1.05, 7.21, 5.92], [2.26, 9.95, 5.34], [8.84, 3.58, 11.05], [0.45, 3.01, 6.37], [3.76, 6.19, 9.89], [8.26, 3.05, 4.67], [2.79, 1.78, 1.47], [10.52, 6.63, 7.0], [2.28, 8.54, 11.33], [5.59, 4.13, 5.83], [5.5, 3.84, 8.99], [10.74, 9.88, 6.85], [2.28, 3.3, 10.09], [4.85, 3.78, 3.01], [0.94, 6.21, 8.82], [8.04, 8.35, 7.77], [0.01, 1.49, 11.39], [11.39, 4.82, 11.3], [2.5, 11.5, 10.67], [0.72, 0.74, 8.47], [1.46, 6.33, 0.58], [5.11, 9.8, 3.11], [0.48, 11.15, 2.62], [6.46, 5.48, 10.52], [4.34, 7.26, 1.31], [4.36, 10.4, 1.07], [4.87, 10.52, 5.99], [6.41, 1.54, 7.06], [2.21, 5.54, 3.27], [10.77, 3.41, 8.78], [3.99, 4.59, 0.92], [9.92, 11.16, 9.88], [1.72, 8.43, 3.01], [3.26, 7.98, 7.53], [3.34, 1.67, 6.43], [11.26, 2.78, 2.23], [10.41, 0.53, 4.26], [9.42, 1.11, 7.12], [0.56, 9.36, 9.32]]}}, "density": {"method": "It's an input.", "g_per_cm3": 2.25}, "pressure": {"method": "The static pressure at that density, in r²SCAN+rVV10 by our DFT code.", "known_error": "It was within 1.5 GPa of VASP's in 19 films. It depends on the quench, and isn't a prediction of a deposited film's stress.", "gpa": -7.1}, "thermal_conductivity": {"method": "Calculated by the harmonic theory of Allen and Feldman, in r²SCAN+rVV10 without spin, by our plane-wave PAW DFT code. That relaxed the cell's atoms again at its volume, to 0.003 eV/Å, and found its force constants by perturbation theory, at 500 eV and the k-point (¼, ¼, ¼). They were interpolated to 4×4×4 wavevectors. The long-ranged forces of the Born charges are left out in this cell, where the filled and empty levels at that k-point, which may be a defect's, lie within 0.5 eV, and the levels there are smeared by 0.05 eV. A mode's diffusivity sums its couplings to the others by the heat flux, and we gave that sum's delta function a Gaussian's standard deviation of 1.6 meV, which is four spacings of the lower half of the modes. The modes have Bose–Einstein statistics, and the structure is frozen at every temperature. Anharmonicity, the long free paths of sound waves, any electrons' heat and a film's interfaces are left out.", "known_error": "It failed its check, and can read far too low. For 17 films of silicon nitride, silicon and carbon at room temperature, it gave a median 0.7 of the measured value, and 0.4 to 1.0 for eight in ten. It told them apart no better than one constant does. Hydrogenated silicon came out at a third of the measured value, and a bulk diamond-like carbon at under a tenth. Three carbon films read 0.8 to 1.5 at room temperature, and 0.4 to 0.9 at 100 K.", "cautions": ["Some of these results are doubtful; see the notes after them."], "at_300_k_w_per_m_k": 0.911, "along_x_y_and_z_at_300_k_w_per_m_k": [0.769, 1.08, 0.886], "by_temperature_w_per_m_k": {"100 K": 0.403, "150 K": 0.614, "200 K": 0.756, "250 K": 0.849, "300 K": 0.911, "400 K": 0.986, "500 K": 1.03, "600 K": 1.05}, "notes_on_the_results": {"cautions": ["In this cell, halving or doubling the Gaussian changes the value at 100 K by 19%."]}}, "notes_on_the_results": {"remarks": ["At this density 2 of the 6 melts ended with a large hole, or with no network that runs through the cell in all three directions, and are left out.", "The cells that count have small voids, as 5% of their volume lies over 2.5 Å from any atom."]}, "run_times": ["r²SCAN+rVV10 relaxation, perturbation theory and Allen–Feldman sums in our DFT code (100 atoms): 562 s on 16 vCPUs (AMD EPYC)."]}